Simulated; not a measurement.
{"formula": "V12Ga3P", "space_group": "Pmmm", "property": "plasma frequency and Fermi velocity", "method": {"name": "r²SCAN", "program": "The DFT code and BoltzTraP2 26.3.1", "known_error": "In our tests on 28 metals, its plasma frequencies missed the measured ones by 13% in the median and were mostly too high, most of all in the magnets Fe and FeSn, at 1.7 and 2.6 times the measured."}, "notes": ["BoltzTraP2 interpolated the bands from 1980 irreducible k-points. The sums over the Fermi surface are at 300 K, without spin–orbit coupling, averaged over magnetic domains. The plasma frequency is Drude's, unscreened. All electrons are taken to have one mean free path λ, which isn't calculated. Correlations that make electrons heavier are left out.", "These are the figures of the magnetic order that is given, and can change much with that order.", "The remaining notes are on the crystal's structure and ground state.", "r²SCAN can give a metal moments that are too large, or that the real one lacks, and can choose the wrong order."], "caution": "The crystal's structure or ground state is in some doubt; see the notes after the results.", "structure": {"cell": {"a": 4.727, "b": 4.729, "c": 9.521}, "sites": [["V", "2i", 0.249, 0, 0], ["V", "2j", 0.2592, 0, 0.5], ["V", "2r", 0, 0.5, 0.1257], ["V", "2r", 0, 0.5, 0.3782], ["V", "4v", 0.5, 0.2551, 0.2611], ["Ga", "1f", 0.5, 0.5, 0], ["Ga", "2q", 0, 0, 0.2529], ["P", "1h", 0.5, 0.5, 0.5]], "relaxed_in": "r²SCAN", "starting_structure": "a calculated one from the Alexandria database"}, "values": {"plasma_frequency_eV": 1.94, "rms_fermi_velocity_1e5_m_per_s": 1.34, "resistivity_times_mean_free_path_1e-16_ohm_m2": 19.6, "lowest_plasma_frequency_eV": 1.76, "highest_plasma_frequency_eV": 2.24, "resistivity_times_mean_free_path_along_best_axis_1e-16_ohm_m2": 15.6, "resistivity_times_mean_free_path_along_worst_axis_1e-16_ohm_m2": 23.0}, "ground_state": {"method": "r²SCAN", "program": "dft", "energy_above_hull_meV_per_atom": 46, "magnetic_order": "antiferromagnetic", "kind_of_order_is_decided_in_this_method": false}, "notes_on_the_results": {"notes": ["The plasma frequency is 2.24 eV along b, 1.78 along a and 1.76 along c, with a root mean square of 1.94. On their own k-mesh, these sums have 1.07 states per eV and atom at the Fermi level.", "The resistivity times λ is 15.6 × 10⁻¹⁶ Ω m² along b, 22.1 along c and 23.0 along a, with a harmonic mean of 19.6.", "The remaining notes are on the crystal's structure and ground state.", "The magnetic order is undecided, since the lowest states are too close to rank with confidence.", "In its magnetic order, a distortion strains the crystal by up to 0.4% and shifts atoms by up to 0.07 Å, which is averaged out in the structure that is given."]}, "run_times": {"this_property": ["r²SCAN single point with band energies, 11 runs (16 atoms, 512 k-points, spin-polarised): from 90 s (bands at 112 k-points) to 4.1 min (bands at 495 k-points) on 16 vCPUs, summing to 27 min.", "BoltzTraP2, band interpolation and Boltzmann transport, 4 runs (16 atoms, 26 bands): from 7 s (112 irreducible k-points) to 33 s (1,980 irreducible k-points) on 4 vCPUs (AMD EPYC), summing to 58 s.", "Together these used 7.4 vCPU-hours."]}}